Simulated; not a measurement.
{"formula": "Ba2YFe3O8", "space_group": "P4/mmm", "property": "electric field gradients and quadrupole couplings", "method": {"name": "r²SCAN+U (U = 2.5 eV on Fe)", "program": "dft", "known_error": "In our tests on 74 crystals, none a known magnet or with a U, 83 quadrupole couplings lay typically 10% from the measured ones, but small ones can be far off, and in four salts with nearly degenerate d orbitals Fe's Mössbauer splittings were mostly 1.6 to 3 times too large."}, "notes": ["The gradients are for atoms at rest. Vzz is the tensor's principal value of largest size. A coupling is the size of eQVzz/h, for the isotope's tabulated quadrupole moment Q (Stone, IAEA, INDC(NDS)-0833, 2021). A site's number counts its element's sites in the structure's order.", "The gradients are those of the magnetic state, whose order, uneven filling of the orbitals or slight distortion can give a site a gradient or an asymmetry that the structure's symmetry forbids. Where it makes a site's atoms differ, the largest is given. An NQR line leaves out the hyperfine field of that order, which would split it.", "The remaining notes are on the crystal's structure and ground state.", "In our tests on oxides, the gap in r²SCAN with a U missed measured ones by 0.5 eV on average, and was about as often too wide as too narrow.", "r²SCAN+U can choose the wrong magnetic order, or give one to a crystal that really has none."], "values": {"sites": {"Ba": {"Vzz_1e21_V_per_m2": 6.19, "asymmetry": 0.0, "isotope": "137Ba", "quadrupole_coupling_size_MHz": 35.3, "highest_NQR_line_MHz": 17.7}, "Y": {"Vzz_1e21_V_per_m2": -0.102, "asymmetry": 0.0}, "Fe1": {"Vzz_1e21_V_per_m2": 11.4, "asymmetry": 0.0}, "Fe2": {"Vzz_1e21_V_per_m2": -0.85, "asymmetry": 0.0}, "O1": {"Vzz_1e21_V_per_m2": 5.18, "asymmetry": 0.62, "Vzz_axis": "at right angles to c (towards a neighbouring Fe)", "isotope": "17O", "quadrupole_coupling_size_MHz": 3.21, "highest_NQR_line_MHz": 0.904}, "O2": {"Vzz_1e21_V_per_m2": 6.0, "asymmetry": 0.0, "Vzz_axis": "along c (towards a neighbouring Fe)", "isotope": "17O", "quadrupole_coupling_size_MHz": 3.71, "highest_NQR_line_MHz": 1.11}, "O3": {"Vzz_1e21_V_per_m2": 5.7, "asymmetry": 0.41, "Vzz_axis": "at right angles to c", "isotope": "17O", "quadrupole_coupling_size_MHz": 3.53, "highest_NQR_line_MHz": 1.03}}}, "structure": {"cell": {"a": 3.924, "c": 11.836}, "sites": [["Ba", "2g", 0, 0, 0.3375], ["Y", "1a", 0, 0, 0], ["Fe", "1d", 0.5, 0.5, 0.5], ["Fe", "2h", 0.5, 0.5, 0.1599], ["O", "2e", 0, 0.5, 0.5], ["O", "2h", 0.5, 0.5, 0.3155], ["O", "4i", 0, 0.5, 0.1173]], "relaxed_in": "r²SCAN+U (U = 2.5 eV on Fe)", "starting_structure": "a calculated one from the Materials Project"}, "ground_state": {"method": "r²SCAN+U", "program": "dft", "energy_above_hull_meV_per_atom": 1, "magnetic_order": "antiferromagnetic"}, "notes_on_the_results": {"notes": ["By Löwdin's projections, O1's p orbital along the axis of Vzz holds 1.65 electrons, and the two across it 1.72 each on average; O2's p orbital along the axis of Vzz holds 1.62 electrons, and the two across it 1.72 each on average; O3's p orbital along the axis of Vzz holds 1.65 electrons, and the two across it 1.74 each on average. These counts move charge from anions to cations, so they compare only between sites with like neighbours, and to about 0.03 electron. So small an imbalance says little about the gradient."]}, "run_times": {"this_property": ["r²SCAN+U single point with electric field gradients (28 atoms, 100 k-points, spin-polarised): 22 s on 16 vCPUs (AMD EPYC).", "r²SCAN+U single point (28 atoms, 100 k-points, spin-polarised): 20 s on 16 vCPUs (AMD EPYC).", "Together these used 11 vCPU-minutes."]}}